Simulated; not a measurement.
{"formula": "Hf4RuCu", "space_group": "P4/mmm", "property": "orbital make-up of the electronic states", "method": {"name": "r²SCAN, with Löwdin's projections of the states", "program": "our DFT code", "known_error": "In our tests on 61 crystals, our DFT code and VASP agreed within 0.05 eV on a centre and 1 point on a share nine times in ten, but another choice of orbitals often changes a share by 10 to 60% of itself, and typically moves a centre by 0.1 eV, or by 0.3 for an early metal's d and 0.7 for a metal's p."}, "notes": ["Our DFT code projects the states on free atoms' orbitals, made orthogonal by Löwdin's method, and our own script averages over energy, so counts and shares are approximate.", "A shell's centre is the mean energy of the middle 80% of its filled states, over all its element's atoms, and its marks are the means around their 10% and 90% points. Its count includes its share of the bonds, so a formally empty shell has one too.", "Energies are from the Fermi level, and states are counted down to −12 eV, or −17 for Hf 5d. A shell may have gaps between its marks, so its centre is a mean and needn't be a level. Weight in a distant band can pull a mark far out, and the centre too.", "Densities of states are of both spins, and are converged to about 5%, except beside narrow peaks and in dips. Those at the Fermi level are averaged over about 0.1 eV, so beside a steep edge they take in its tail.", "The rest of the states lies in shells that aren't named, such as most elements' outer s, or in no orbital, as between the atoms. Most metals' empty p shells aren't projected on, so their neighbours' counts and shares take in part of that weight.", "These states are calculated without spin–orbit coupling, which would split Hf 5d."], "values": {"filled_shells": {"Hf 5d": {"electrons_per_atom": 3.1, "centre_eV": -1.74, "lower_mark_eV": -4.0, "upper_mark_eV": -0.3}, "Ru 4d": {"electrons_per_atom": 7.4, "centre_eV": -2.57, "lower_mark_eV": -4.0, "upper_mark_eV": -1.1}, "Cu 3d": {"electrons_per_atom": 9.7, "centre_eV": -3.34, "lower_mark_eV": -3.9, "upper_mark_eV": -2.4}}, "states_at_the_fermi_level_per_eV_per_atom": 0.67, "mean_states_per_eV_per_atom_in_ranges_from_the_fermi_level": {"−1.5 to 0 eV": 0.99, "−0.3 to 0 eV": 0.95, "0 to 0.3 eV": 0.5, "0 to 1.5 eV": 0.55}, "shares_at_the_fermi_level_percent": {"Hf 5d": 66, "Ru 4d": 10, "Cu 3d": 2, "the rest": 22}, "states_at_the_fermi_level_per_eV_per_atom_of_its_element": {"Hf 5d": 0.66, "Ru 4d": 0.4, "Cu 3d": 0.097}}, "structure": {"cell": {"a": 3.206, "c": 10.831}, "sites": [["Hf", "2g", 0, 0, 0.3411], ["Hf", "2h", 0.5, 0.5, 0.1501], ["Ru", "1a", 0, 0, 0], ["Cu", "1d", 0.5, 0.5, 0.5]], "relaxed_in": "r²SCAN", "starting_structure": "a calculated one, made by putting other elements into a structure from the Materials Project or the Crystallography Open Database and relaxing it with the learned potential PET-OMat"}, "ground_state": {"method": "r²SCAN", "program": "our DFT code", "energy_above_hull_meV_per_atom": 48, "magnetic_order": "none"}, "notes_on_the_results": {"notes": ["Within 1.5 eV of the Fermi level the density of states, per eV and atom and averaged over about 0.1 eV, is highest (1.66) at −0.50 eV. It stays above half of that from −0.78 to −0.08 eV. Within 1.5 eV of the Fermi level it is lowest (0.45) at +0.30 eV."]}, "run_times": {"this_property": ["Our DFT code, r²SCAN single point with density of states (6 atoms, 484 k-points, 2,400-point k-mesh for the density of states): 51 s on 4 vCPUs (AMD EPYC)."]}}